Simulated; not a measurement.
{"material": "PbTiO₃/KNb₀.₅Sb₀.₅O₃ on SrTiO₃(001)", "family": "junctions of perovskite oxides", "design": {"substrate": "SrTiO3", "face": "001", "first": "PbTiO3", "second": "KNb0.5Sb0.5O3"}, "junction": "PbTiO₃/KNb₀.₅Sb₀.₅O₃ on SrTiO₃(001)", "structure": "perovskite", "substrate": "SrTiO₃", "face": "(001)", "method": {"program": "dft", "version": "0.2.0 for most permittivities and relaxations of superlattices", "settings": "PAW at 520 eV. Each layer is relaxed in r²SCAN as a strained bulk crystal. Its band edges are those of a dielectric-dependent hybrid, which is PBE0 with its share of exact exchange set once to the inverse of the layer's electronic permittivity in r²SCAN. r²SCAN adds the shifts from a finer k-mesh and from spin–orbit coupling. The potentials at the atoms of an r²SCAN superlattice line up the two layers, whose middles are held while the interfaces relax, and the barriers are the mean of its two interfaces'."}, "check_against_measurements": {"summary": "The barrier for holes was compared with five measured junctions (Schafranek et al., 2011; Treske et al., 2015; Baniecki et al., 2017; Kim et al., 2019; Hoffmann et al., 2026), which are too few for a verdict. Two of the five are photoemission values that their authors think 0.3 and 0.4 eV too small, and two more junctions were left out since laboratories disagree. Its mean error was 0.58 eV in a value, more than the measured values' mean size of 0.34 eV, and 0.43 eV in a change between two junctions, which beats predicting no change (0.73 eV) only through one of the five. Two barriers calculated as 1.1 eV were measured as 0.16 and 0.30 eV, and one calculated as −0.54 eV as 0.15 eV. HSE06, which hadn't been chosen beforehand, did better on the same five, with 0.37 eV in a value and 0.16 eV in a change. The barrier for electrons did worse than predicting no change, with a mean error of 1.2 eV on six junctions, whose values were derived from valence offsets and gaps, or from tunnelling fits that their authors call underestimates (Kim et al., 2017 and 2019; Cho et al., 2021). Alloys and the gaps are unchecked.", "properties": {"barrier for holes": {"bar": "missed, with too few cases, an error in a change of 0.43 eV, against a bar of 0.35 and 0.73 for predicting no change, and an error in a value of 0.58 eV, against a bar of 0.17", "least_change_taken_as_resolved": "0.75 eV"}}, "failed": {"barrier for electrons": "an error in a change of 0.83 eV, against a bar of 0.13 and 0.27 for predicting no change"}}, "warnings": "An alloy is one small ordered cell, the interfaces are undoped, and the atoms don't vibrate. Whether a layer could be grown, or would relax its strain, separate or take another structure, is untested. Each bulk layer keeps a centre of inversion, so a ferroelectric is calculated unpolarised. The superlattice's free planes can polarise. In five junctions with a titanate, barring their moves in the plane changed the r²SCAN line-up by up to 0.05 eV. Relaxed in the DFT code's r²SCAN, eleven alloys' lattice constants lay from 0.1% below to 0.8% above the interpolated ones, so an alloy's strains can be out by that much. Two B cations in equal amounts are in rock-salt order, whose gap may be far from a random alloy's. The layers share an AO plane at one interface and a BO₂ plane at the other, and the barriers are the mean of the two. Those planes leave no charge even where the cations' valences differ, so any electron gas is left out.", "definitions": "The barrier for electrons is the second layer's conduction edge less the first's, and that for holes is the first's valence edge less the second's. Of the four methods, the last is the result, and the only one that the check against measurements speaks of. The substrate only sets the lattice in the plane. Strain is positive under tension, against a lattice that in an alloy is interpolated linearly between calculated ones.", "barriers_from_the_first_layer_into_the_second_eV": {"r²SCAN": {"electrons": 0.746, "holes": 0.822}, "HSE06": {"electrons": 0.573, "holes": 1.223}, "dielectric-dependent hybrid": {"electrons": 0.905, "holes": 1.61}, "that hybrid with spin–orbit coupling": {"electrons": 0.945, "holes": 1.599}}, "calculated_alignment": "straddling (type I)", "layers": [{"material": "PbTiO₃", "is_an_ordered_model_of_an_alloy": false, "strains_along_the_cell_vectors_in_the_plane_percent": [-0.72, -0.72], "principal_strains_in_the_plane_percent": [-0.72, -0.72], "strain_along_the_growth_percent": 0.75, "mean_bonds_A": {"Ti–O": 1.966}, "mean_B_O_B_angles_degrees": {"in the plane": 171.3, "across the plane": 179.8}, "electronic_permittivity_r2scan": 7.59, "share_of_exact_exchange": 0.132, "orbitals_of_the_edges_r2scan": {"valence": {"O 2p": 0.729, "Pb 6s": 0.269}, "conduction": {"Ti 3d": 0.999}}, "gap_eV": {"r²SCAN": 1.809, "HSE06": 2.621, "dielectric-dependent hybrid": 2.442, "that hybrid with spin–orbit coupling": 2.41}, "structure_before_relaxing_A": {"symbols": ["O", "O", "O", "O", "O", "O", "O", "O", "O", "O", "O", "O", "Ti", "Ti", "Ti", "Ti", "Pb", "Pb", "Pb", "Pb"], "cell": [[5.524, 0.0, 0.0], [0.0, 5.524, 0.0], [0.0, 0.0, 7.903139]], "positions": [[1.2429, 1.5191, -0.197571], [4.0049, 1.2429, 0.197571], [1.5191, 4.2811, -0.197571], [4.2811, 4.0049, 0.197571], [0.276211, 0.0, 1.975785], [2.485789, 2.762, 1.975785], [1.5191, 1.2429, 4.14914], [4.2811, 1.5191, 3.753999], [1.2429, 4.0049, 4.14914], [4.0049, 4.2811, 3.753999], [-0.276211, 0.0, 5.927354], [3.038211, 2.762, 5.927354], [0.0, 0.0, 0.0], [2.762, 2.762, 0.0], [0.0, 0.0, 3.951569], [2.762, 2.762, 3.951569], [2.762, 0.0, 1.975785], [0.0, 2.762, 1.975785], [2.762, 0.0, 5.927354], [0.0, 2.762, 5.927354]]}, "structure_after_relaxing_A": {"symbols": ["O", "O", "O", "O", "O", "O", "O", "O", "O", "O", "O", "O", "Ti", "Ti", "Ti", "Ti", "Pb", "Pb", "Pb", "Pb"], "cell": [[5.524, 0.0, 0.0], [0.0, 5.524, 0.0], [0.0, -0.000672, 7.927784]], "positions": [[1.275947, 1.485381, 7.925175], [4.037947, 1.275946, 0.002609], [1.486053, 4.247381, 7.925175], [4.248053, 4.037946, 0.002609], [0.004009, -0.000168, 1.981946], [2.757991, 2.761832, 1.981946], [1.486053, 1.27561, 3.966501], [4.248053, 1.485717, 3.961283], [1.275947, 4.03761, 3.966501], [4.037947, 4.247717, 3.961283], [5.519991, -0.000504, 5.945838], [2.766009, 2.761496, 5.945838], [-0.0, -0.0, -0.0], [2.762, 2.762, -0.0], [0.0, -0.000336, 3.963892], [2.762, 2.761664, 3.963892], [2.761705, -0.000168, 1.981946], [0.000295, 2.761832, 1.981946], [2.762295, -0.000504, 5.945838], [-0.000295, 2.761496, 5.945838]]}}, {"material": "KNb₀.₅Sb₀.₅O₃", "is_an_ordered_model_of_an_alloy": true, "strains_along_the_cell_vectors_in_the_plane_percent": [-1.87, -1.87], "principal_strains_in_the_plane_percent": [-1.87, -1.87], "strain_along_the_growth_percent": 0.66, "mean_bonds_A": {"Nb–O": 1.971, "Sb–O": 1.968}, "mean_B_O_B_angles_degrees": {"in the plane": 179.9, "across the plane": 180.0}, "electronic_permittivity_r2scan": 4.39, "share_of_exact_exchange": 0.228, "orbitals_of_the_edges_r2scan": {"valence": {"O 2p": 1.0}, "conduction": {"O 2s": 0.216, "O 2p": 0.115, "Nb 4d": 0.332, "Sb 5s": 0.332}}, "gap_eV": {"r²SCAN": 3.378, "HSE06": 4.417, "dielectric-dependent hybrid": 4.957, "that hybrid with spin–orbit coupling": 4.954}, "structure_before_relaxing_A": {"symbols": ["O", "O", "O", "O", "O", "O", "O", "O", "O", "O", "O", "O", "Nb", "Sb", "Sb", "Nb", "K", "K", "K", "K"], "cell": [[5.524, 0.0, 0.0], [0.0, 5.524, 0.0], [0.0, 0.0, 8.05044]], "positions": [[1.2429, 1.5191, -0.201276], [4.0049, 1.2429, 0.201276], [1.5191, 4.2811, -0.201276], [4.2811, 4.0049, 0.201276], [0.276179, 0.0, 2.01261], [2.485821, 2.762, 2.01261], [1.2429, 1.5191, 4.226496], [4.0049, 1.2429, 3.823944], [1.5191, 4.2811, 4.226496], [4.2811, 4.0049, 3.823944], [-0.276179, 0.0, 6.03783], [3.038179, 2.762, 6.03783], [0.0, 0.0, 0.0], [2.762, 2.762, 0.0], [0.0, 0.0, 4.02522], [2.762, 2.762, 4.02522], [2.762, 0.0, 2.01261], [0.0, 2.762, 2.01261], [2.762, 0.0, 6.03783], [0.0, 2.762, 6.03783]]}, "structure_after_relaxing_A": {"symbols": ["O", "O", "O", "O", "O", "O", "O", "O", "O", "O", "O", "O", "Nb", "Sb", "Sb", "Nb", "K", "K", "K", "K"], "cell": [[5.524, 0.0, 0.0], [0.0, 5.524, 0.0], [-0.00164, 0.0, 8.012578]], "positions": [[1.379662, 1.382944, 8.012731], [4.141054, 1.381322, -0.000164], [1.381306, 4.142678, 8.012742], [4.142698, 4.141056, -0.000153], [0.000205, 1.4e-05, 2.004129], [2.760975, 2.762014, 2.00216], [1.378234, 1.380678, 4.006125], [4.142482, 1.379056, 4.006442], [1.379879, 4.144944, 4.006136], [4.144126, 4.143322, 4.006453], [5.522155, -1.4e-05, 6.008449], [2.761385, 2.761986, 6.010418], [-0.0, 0.0, 0.0], [2.762, 2.762, -0.0], [-0.00082, 0.0, 4.006289], [2.76118, 2.762, 4.006289], [2.762148, 0.000395, 2.003129], [-0.000968, 2.762395, 2.00316], [2.760212, -0.000395, 6.009449], [-0.000672, 2.761605, 6.009417]]}}], "superlattice": {"thicknesses_A": {"KNb₀.₅Sb₀.₅O₃": 22.0, "PbTiO₃": 25.8}, "atoms_held": [1, 3, 6, 8, 11, 14, 17, 20, 23, 26, 29, 31, 34, 36, 39, 42, 45, 48, 51, 53, 56, 59, 63, 66, 70, 73, 76, 79, 82, 85, 89, 92, 95, 98, 102, 105, 108, 111, 115, 118], "structure_before_relaxing_A": {"symbols": ["O", "O", "O", "O", "O", "O", "O", "O", "O", "O", "O", "O", "O", "O", "O", "O", "O", "O", "O", "O", "O", "O", "O", "O", "O", "O", "O", "O", "O", "O", "O", "O", "O", "Nb", "Nb", "Nb", "Sb", "Sb", "Sb", "Sb", "Sb", "Nb", "Nb", "Nb", "K", "K", "K", "K", "K", "K", "K", "K", "K", "K", "K", "O", "O", "O", "O", "O", "O", "O", "O", "O", "O", "O", "O", "O", "O", "O", "O", "O", "O", "O", "O", "O", "O", "O", "O", "O", "O", "O", "O", "O", "O", "O", "O", "O", "O", "O", "O", "O", "O", "O", "Ti", "Ti", "Ti", "Ti", "Ti", "Ti", "Ti", "Ti", "Ti", "Ti", "Ti", "Ti", "Ti", "Pb", "Pb", "Pb", "Pb", "Pb", "Pb", "Pb", "Pb", "Pb", "Pb", "Pb", "Pb", "Pb"], "cell": [[5.524, 0.0, 0.0], [0.0, 5.524, 0.0], [-0.00451, -0.002184, 47.799888]], "positions": [[1.381302, 1.382944, 0.000153], [1.379662, 1.382944, 8.012731], [1.378022, 1.382944, 16.025309], [4.139414, 1.381322, 8.012414], [4.137774, 1.381322, 16.024992], [1.382946, 4.142678, 0.000164], [1.381306, 4.142678, 8.012742], [1.379666, 4.142678, 16.02532], [4.141058, 4.141056, 8.012425], [4.139418, 4.141056, 16.025003], [0.000205, 1.4e-05, 2.004129], [5.522565, 1.4e-05, 10.016707], [5.520925, 1.4e-05, 18.029285], [2.760975, 2.762014, 2.00216], [2.759335, 2.762014, 10.014738], [2.757695, 2.762014, 18.027316], [1.378234, 1.380678, 4.006125], [1.376594, 1.380678, 12.018703], [1.374954, 1.380678, 20.031281], [4.142482, 1.379056, 4.006442], [4.140842, 1.379056, 12.01902], [4.139202, 1.379056, 20.031598], [1.379879, 4.144944, 4.006136], [1.378239, 4.144944, 12.018714], [1.376599, 4.144944, 20.031292], [4.144126, 4.143322, 4.006453], [4.142486, 4.143322, 12.019031], [4.140846, 4.143322, 20.031609], [5.522155, -1.4e-05, 6.008449], [5.520515, -1.4e-05, 14.021027], [2.761385, 2.761986, 6.010418], [2.759745, 2.761986, 14.022996], [2.758105, 2.761986, 22.035574], [-0.0, 0.0, 0.0], [5.52236, 0.0, 8.012578], [5.52072, 0.0, 16.025156], [2.76036, 2.762, 8.012578], [2.75872, 2.762, 16.025156], [5.52318, 0.0, 4.006289], [5.52154, 0.0, 12.018867], [5.5199, 0.0, 20.031445], [2.76118, 2.762, 4.006289], [2.75954, 2.762, 12.018867], [2.7579, 2.762, 20.031445], [2.762148, 0.000395, 2.003129], [2.760508, 0.000395, 10.015707], [2.758868, 0.000395, 18.028285], [5.523032, 2.762395, 2.00316], [5.521392, 2.762395, 10.015738], [5.519752, 2.762395, 18.028316], [2.760212, 5.523605, 6.009449], [2.758572, -0.000395, 14.022027], [5.523328, 2.761605, 6.009417], [5.521688, 2.761605, 14.021995], [5.520048, 2.761605, 22.034573], [1.271437, 1.485885, 24.013926], [1.271437, 1.485213, 31.94171], [1.271437, 1.484541, 39.869494], [4.033437, 1.275778, 24.019144], [4.033437, 1.275106, 31.946928], [4.033437, 1.274434, 39.874712], [4.037947, 1.275946, 0.002609], [1.481543, 4.247885, 24.013926], [1.481543, 4.247213, 31.94171], [1.481543, 4.246541, 39.869494], [4.243543, 4.037778, 24.019144], [4.243543, 4.037106, 31.946928], [4.243543, 4.036434, 39.874712], [4.248053, 4.037946, 0.002609], [-0.000501, -0.000336, 25.998482], [-0.000501, -0.001008, 33.926266], [-0.000501, -0.00168, 41.85405], [2.753481, 2.761664, 25.998482], [2.753481, 2.760992, 33.926266], [2.753481, 2.76032, 41.85405], [1.481543, 1.275442, 27.983036], [1.481543, 1.27477, 35.91082], [1.481543, 1.274098, 43.838604], [4.243543, 1.485549, 27.977818], [4.243543, 1.484877, 35.905602], [4.243543, 1.484205, 43.833386], [1.271437, 4.037442, 27.983036], [1.271437, 4.03677, 35.91082], [1.271437, 4.036098, 43.838604], [4.033437, 4.247549, 27.977818], [4.033437, 4.246877, 35.905602], [4.033437, 4.246205, 43.833386], [5.515481, 0.0, 22.03459], [5.515481, -0.000672, 29.962374], [5.515481, -0.001344, 37.890158], [5.515481, -0.002016, 45.817942], [2.761499, 2.761328, 29.962374], [2.761499, 2.760656, 37.890158], [2.761499, 2.759984, 45.817942], [5.51949, -0.000168, 24.016536], [5.51949, -0.00084, 31.94432], [5.51949, -0.001512, 39.872103], [2.75749, 2.761832, 24.016536], [2.75749, 2.76116, 31.94432], [2.75749, 2.760488, 39.872103], [2.762, 2.762, 0.0], [5.51949, -0.000504, 27.980427], [5.51949, -0.001176, 35.908212], [5.51949, -0.001848, 43.835995], [2.75749, 2.761496, 27.980427], [2.75749, 2.760824, 35.908212], [2.75749, 2.760152, 43.835995], [2.757195, -0.000336, 25.998482], [2.757195, -0.001008, 33.926266], [2.757195, -0.00168, 41.85405], [5.519785, 2.761664, 25.998482], [5.519785, 2.760992, 33.926266], [5.519785, 2.76032, 41.85405], [2.757785, 0.0, 22.03459], [2.757785, -0.000672, 29.962374], [2.757785, -0.001344, 37.890158], [2.757785, -0.002016, 45.817942], [5.519195, 2.761328, 29.962374], [5.519195, 2.760656, 37.890158], [5.519195, 2.759984, 45.817942]]}, "structure_after_relaxing_A": {"symbols": ["O", "O", "O", "O", "O", "O", "O", "O", "O", "O", "O", "O", "O", "O", "O", "O", "O", "O", "O", "O", "O", "O", "O", "O", "O", "O", "O", "O", "O", "O", "O", "O", "O", "Nb", "Nb", "Nb", "Sb", "Sb", "Sb", "Sb", "Sb", "Nb", "Nb", "Nb", "K", "K", "K", "K", "K", "K", "K", "K", "K", "K", "K", "O", "O", "O", "O", "O", "O", "O", "O", "O", "O", "O", "O", "O", "O", "O", "O", "O", "O", "O", "O", "O", "O", "O", "O", "O", "O", "O", "O", "O", "O", "O", "O", "O", "O", "O", "O", "O", "O", "O", "Ti", "Ti", "Ti", "Ti", "Ti", "Ti", "Ti", "Ti", "Ti", "Ti", "Ti", "Ti", "Ti", "Pb", "Pb", "Pb", "Pb", "Pb", "Pb", "Pb", "Pb", "Pb", "Pb", "Pb", "Pb", "Pb"], "cell": [[5.524, 0.0, 0.0], [0.0, 5.524, 0.0], [-0.00451, -0.002184, 47.799888]], "positions": [[1.381211, 1.398552, -0.037932], [1.379662, 1.382944, 8.012731], [1.377967, 1.381295, 16.021949], [4.139414, 1.381322, 8.012414], [4.139681, 1.381085, 16.022407], [1.400086, 4.140143, -0.038407], [1.381306, 4.142678, 8.012742], [1.378165, 4.142492, 16.021928], [4.141058, 4.141056, 8.012425], [4.139926, 4.14226, 16.022408], [-0.001263, -0.000833, 2.020945], [5.522565, 1.4e-05, 10.016707], [5.521004, -0.000251, 18.032706], [2.760524, 2.761998, 2.002932], [2.759335, 2.762014, 10.014738], [2.758414, 2.76178, 18.018526], [1.378297, 1.380047, 4.005036], [1.376594, 1.380678, 12.018703], [1.380584, 1.374646, 20.035985], [4.142253, 1.379618, 4.004894], [4.140842, 1.379056, 12.01902], [4.136977, 1.375214, 20.03513], [1.378841, 4.14408, 4.005376], [1.378239, 4.144944, 12.018714], [1.380031, 4.148272, 20.035786], [4.142755, 4.143452, 4.005226], [4.142486, 4.143322, 12.019031], [4.136415, 4.148845, 20.035338], [5.522409, -2.8e-05, 6.009724], [5.520515, -1.4e-05, 14.021027], [2.760533, 2.761839, 6.016788], [2.759745, 2.761986, 14.022996], [2.758886, 2.761683, 22.017518], [-0.002, 0.002579, 0.041699], [5.52236, -0.0, 8.012578], [5.520837, -0.000216, 16.023178], [2.76036, 2.762, 8.012578], [2.758953, 2.761782, 16.026445], [5.522435, -0.000241, 4.01937], [5.52154, -0.0, 12.018867], [5.520525, -0.000241, 20.031791], [2.760734, 2.761847, 4.010519], [2.75954, 2.762, 12.018867], [2.758511, 2.7618, 20.038458], [2.760327, 0.000163, 1.983159], [2.760508, 0.000395, 10.015707], [2.758736, -0.000207, 18.025297], [5.522671, 2.761894, 1.983147], [5.521392, 2.762395, 10.015738], [5.520705, 2.761767, 18.027067], [2.760358, 5.523869, 6.01281], [2.758572, -0.000395, 14.022027], [5.52258, 2.761879, 6.012807], [5.521688, 2.761605, 14.021995], [5.520388, 2.761708, 22.097356], [1.384182, 1.375595, 24.038692], [1.271437, 1.485213, 31.94171], [1.261039, 1.487602, 39.866561], [4.104646, 1.348042, 24.03686], [4.033437, 1.275106, 31.946928], [4.029344, 1.264366, 39.870344], [4.120667, 1.378439, -0.037379], [1.411667, 4.175286, 24.035373], [1.481543, 4.247213, 31.94171], [1.484038, 4.256065, 39.866167], [4.132077, 4.147823, 24.040191], [4.243543, 4.037106, 31.946928], [4.252695, 4.032883, 39.870049], [4.142806, 4.119021, -0.03789], [-0.002308, -0.00039, 25.997553], [-0.000501, -0.001008, 33.926266], [-0.003645, -0.003547, 41.851364], [2.756319, 2.761632, 26.007392], [2.753481, 2.760992, 33.926266], [2.754565, 2.759044, 41.831649], [1.473587, 1.283079, 27.986948], [1.481543, 1.27477, 35.91082], [1.472829, 1.271983, 43.828181], [4.240479, 1.481189, 27.977367], [4.243543, 1.484877, 35.905602], [4.239204, 1.471683, 43.826721], [1.275614, 4.042135, 27.980643], [1.271437, 4.03677, 35.91082], [1.270822, 4.040474, 43.82882], [4.042248, 4.24017, 27.98375], [4.033437, 4.246877, 35.905602], [4.04129, 4.240457, 43.827426], [5.519358, -0.000317, 22.021673], [5.516608, -0.000728, 29.96257], [5.515481, -0.001344, 37.890158], [5.517709, -0.005124, 45.814875], [2.760805, 2.761285, 29.963528], [2.761499, 2.760656, 37.890158], [2.757763, 2.754942, 45.78219], [5.520709, -0.000382, 24.026285], [5.51949, -0.00084, 31.94432], [5.518917, -0.002058, 39.84677], [2.758253, 2.761707, 24.033581], [2.75749, 2.76116, 31.94432], [2.756814, 2.760229, 39.894665], [2.7596, 2.765754, 0.106154], [5.519821, -0.000609, 27.983938], [5.51949, -0.001176, 35.908212], [5.518, 0.000374, 43.784007], [2.758041, 2.761442, 27.983464], [2.75749, 2.760824, 35.908212], [2.754747, 2.763257, 43.886519], [2.758201, -0.000446, 26.009885], [2.757195, -0.001008, 33.926266], [2.756781, 0.000162, 41.838979], [5.520193, 2.761369, 25.993535], [5.519785, 2.760992, 33.926266], [5.517618, 2.761293, 41.838951], [2.758934, -0.000224, 22.245855], [2.757805, -0.00058, 29.968646], [2.757785, -0.001344, 37.890158], [2.755342, 0.005927, 45.778809], [5.519557, 2.761497, 29.960986], [5.519195, 2.760656, 37.890158], [5.51531, 2.765319, 45.778813]]}}, "run_times": ["r²SCAN relaxation of a strained layer in the DFT code, 4 runs (20 atoms): 20 to 89 s each on 16 vCPUs (AMD EPYC).", "r²SCAN bands and permittivity of a strained layer in the DFT code, 2 runs (20 atoms): 76 to 157 s each on 16 vCPUs (AMD EPYC, Intel Xeon).", "r²SCAN, HSE06, dielectric-dependent hybrid and spin–orbit levels of a strained layer in the DFT code, 2 runs (20 atoms): 115 to 142 s each on 16 vCPUs (AMD EPYC).", "r²SCAN relaxation of the superlattice (120 atoms): 399 s on 16 vCPUs (Intel Xeon)."]}